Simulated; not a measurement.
{"formula": "Tl2Y2Te3S", "space_group": "P3m1", "property": "spin–orbit splittings at the band edges", "method": {"name": "r²SCAN with spin–orbit coupling", "program": "dft", "known_error": "In our tests on 11 semiconductors with no atom heavier than tellurium, r²SCAN's split-off energies were typically 5% under the measured ones (in Carrier and Wei, arXiv:cond-mat/0403409), while its gaps are usually too narrow, and its spin splittings have had only one test against measurement (Sakano et al., arXiv:1205.3005)."}, "notes": ["The bands, and so the gap, were made self-consistent with spin–orbit coupling, with no atom moved.", "The remaining notes are on the crystal's structure and ground state.", "Without spin–orbit coupling, a narrow gap in r²SCAN+rVV10 of a compound of Sb, Te, Hg or Tl can be too wide as well as too narrow.", "With spin–orbit coupling a gap in r²SCAN+rVV10 is usually too narrow, so it needn't be nearer the real one than the gap without."], "structure": {"cell": {"a": 4.281, "c": 16.047}, "sites": [["Tl", "1a", 0, 0, 0], ["Tl", "1b", "1/3", "2/3", 0.4799], ["Y", "1c", "2/3", "1/3", 0.2209], ["Y", "1c", "2/3", "1/3", 0.7428], ["Te", "1a", 0, 0, 0.3366], ["Te", "1a", 0, 0, 0.6317], ["Te", "1b", "1/3", "2/3", 0.8567], ["S", "1b", "1/3", "2/3", 0.1401]], "relaxed_in": "r²SCAN+rVV10", "starting_structure": "a calculated one from the Open Quantum Materials Database"}, "values": {"r²SCAN_gap_without_the_coupling_eV": 1.06, "r²SCAN_gap_with_the_coupling_eV": 0.71, "valence_top_at": "Γ", "conduction_bottom_at": "K", "valence_spin_splitting_meV": 0, "valence_spin_splitting_coefficient_α_eV_Å": 0.07, "conduction_spin_splitting_meV": 220}, "ground_state": {"method": "r²SCAN+rVV10", "program": "dft", "energy_above_hull_meV_per_atom": 40, "magnetic_order": "none"}, "notes_on_the_results": {"notes": ["Without the coupling, neither edge is a threefold level that lies clear of the other bands, so no split-off energy is given.", "Spins at the valence edge: the band's two branches lie within 1 meV of each other. Near Γ they part by 2αk, with a linear coefficient α of 0.07 eV Å across [0 0 1] and next to nothing along it. The spins circle round the point at right angles to k, in Rashba's pattern. Their component along any one axis makes up at most 50% of their squared length, with each direction of k weighted by its splitting squared. Rashba's pattern makes up 100% of the spins' squared length, with the same weights.", "Spins at the conduction edge: the band's two branches lie 215 meV apart, with their spins along [0 0 1]. The edge is a valley away from the k-points at which time reversal makes them meet, so it has no linear coefficient. Of such points the band comes nearest to the edge at L, 194 meV higher, near which its branches part by 2αk, with α of 0.07 eV Å roughly along [3 1 −1], under 0.05 along [0 1 0], and next to nothing at right angles to both."]}, "run_times": {"this_property": ["r²SCAN single point, 2 runs (8 atoms): 16 s (54 k-points) and 26 s (225 k-points) on 4 vCPUs (Intel Xeon).", "r²SCAN single point with band energies, 2 runs (8 atoms, 54 k-points): 27 s (bands at 31 k-points) and 40 s (bands at 51 k-points) on 4 vCPUs (Intel Xeon).", "r²SCAN+SOC single point with band energies (8 atoms, 54 k-points, with a search for the band edges over many further k-points): 13 s on 16 vCPUs (AMD EPYC).", "Together these used 11 vCPU-minutes."]}}